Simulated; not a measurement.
{"formula": "Rb5Hg2F12", "space_group": "C2/m", "property": "magnetic ground state among collinear orders", "method": {"name": "r²SCAN", "program": "dft", "known_error": "On oxides and halides that come out as metals without a U in our tests, it told rightly whether a magnet has a net moment or is an antiferromagnet in 25 of 44, and gave moments to 32 of 38 that have no magnetic order. Its competing phases and elements may have used any of our builds. Put on one zero, their energies agreed within 0.13 meV per atom in nine of ten, but about one magnetic run in fifty ended in another state."}, "notes": ["The moments are spins alone, and a site's is that within a sphere whose radius is about 0.4 of its atom's shortest bond.", "A label such as F1 counts that element's sites, in the structure's order.", "The values with spin–orbit coupling rest on a further run, with no atom moved and the spins started along c. All the others leave it out.", "Without a U, r²SCAN can turn an insulating oxide or halide with moments into a metal.", "r²SCAN can give a metal moments that are too large, or that the real one lacks, and can choose the wrong order."], "caution": "Some of these results are doubtful; see the notes after them.", "values": {"magnetic_order": "ferromagnetic", "kind_of_order_is_decided_in_this_method": false, "net_moment_μB_per_formula_unit": 3.0, "magnetisation_T": 0.091, "site_moments_μB": {"Hg": 0.15, "F1": 0.07, "F2": 0.08, "F3": 0.1, "F4": 0.48}, "spin_polarisation_at_fermi_level_percent": -95, "whole_band_gap_of_the_insulating_spin_eV": 3.6, "with_spin_orbit": {"sizes_of_spin_moments_μB": {"Hg": 0.16, "F": {"from": 0.07, "to": 0.48}}, "net_spin_moment_μB_per_formula_unit": 2.98}, "without_it_on_the_same_k_points": {"sizes_of_spin_moments_μB": {"Hg": 0.15, "F": {"from": 0.07, "to": 0.48}}, "net_spin_moment_μB_per_formula_unit": 3.0}, "list_of_orders": [{"order": "parallel spins", "energy_meV_per_magnetic_atom": 0}, {"order": "spins opposed in all of the F4–F4 pairs at 3.37 Å, half of the F4–Hg pairs at 4.53 Å and all of the F4–F4 pairs at 4.75 Å", "energy_meV_per_magnetic_atom": 0.1}, {"order": "spins opposed in all of the F4–F4 pairs at 3.37 Å and none at 4.75 Å (0.1 μB on Hg)", "energy_meV_per_magnetic_atom": 1.0}]}, "structure": {"cell": {"a": 13.373, "b": 7.28, "c": 7.936, "beta": 92.97}, "sites": [["Rb", "2a", 0, 0, 0], ["Rb", "4i", 0.2591, 0, 0.7374], ["Rb", "4i", 0.2786, 0, 0.2609], ["Hg", "4h", 0, 0.2488, 0.5], ["F", "4i", 0.0353, 0, 0.6787], ["F", "4i", 0.4877, 0, 0.3168], ["F", "8j", 0.1551, 0.2443, 0.4752], ["F", "8j", 0.1775, 0.2316, 0.0022]], "relaxed_in": "r²SCAN", "starting_structure": "a calculated one from the Alexandria database"}, "ground_state": {"method": "r²SCAN", "program": "dft", "energy_above_hull_meV_per_atom": 72}, "notes_on_the_results": {"notes": ["By their coarse meshes of k-points, the list's energies can be several meV off.", "The polarisation is averaged over about 0.1 eV, and is negative since it favours the minority spin.", "The magnetic order is undecided, since the lowest states are too close to rank with confidence. One of them has a net moment of 1.0 μB per formula unit, and the values are for another.", "This is the lowest state found from 20 collinear starts. The list's distances and energies, per magnetic atom, are from rougher runs with fewer k-points, on the structure relaxed from parallel spins. With the full k-points, and relaxed only where that promised a gain, the best other state lies 0.1 meV per magnetic atom higher. The list leaves out further states, from +2.0 up. The atoms that count as magnetic here are 1/3 of the F.", "It is a half-metal, with its gap in the majority spin."]}}